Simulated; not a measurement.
{"formula": "Fe2OsCl8", "space_group": "P-1", "property": "orbital make-up of the electronic states", "method": {"name": "r²SCAN+U+rVV10 (U = 2.5 eV on Fe), with Löwdin's projections of the states", "program": "our DFT code", "known_error": "In our tests on eleven compounds of Cr to Ni, VASP's U, which acts on other orbitals than our DFT code's, gave the d states 1 to 9 points more of the valence edge, in one made the lowest empty state another band's, and moved the d states' centre up by up to 0.4 eV and the anion's p down by up to 0.6 in the five where those were compared, while another choice of orbitals often changes a share by 10 to 60% of itself."}, "notes": ["Our DFT code projects the states on free atoms' orbitals, made orthogonal by Löwdin's method, and our own script averages over energy, so counts and shares are approximate.", "A shell's centre is the mean energy of the middle 80% of its filled states, over all its element's atoms, and its marks are the means around their 10% and 90% points. Its count includes its share of the bonds, so a formally empty shell has one too.", "Energies are from the valence-band top, and states are counted down to −12 eV, or −17 for Cl 3p. A shell may have gaps between its marks, so its centre is a mean and needn't be a level. Weight in a distant band can pull a mark far out, and the centre too.", "The U lowers the filled states of the shell that it acts on and raises the empty ones, so these figures depend on its size.", "The shares of the highest filled and the lowest empty state are means over any states that are degenerate with them. Those within 0.3 eV can differ, since a flatter band nearby can outweigh that state.", "The rest of the states lies in shells that aren't named, such as most elements' outer s, or in no orbital, as between the atoms. Most metals' empty p shells aren't projected on, so their neighbours' counts and shares take in part of that weight.", "These states are calculated without spin–orbit coupling, which would split Os 5d.", "The remaining notes are on the crystal's structure and ground state.", "r²SCAN+U+rVV10 can choose the wrong magnetic order, or give one to a crystal that really has none."], "caution": "The crystal's structure or ground state is in some doubt; see the notes after the results.", "values": {"filled_shells": {"Fe 3d": {"electrons_per_atom": 6.2, "centre_eV": -3.71, "lower_mark_eV": -5.6, "upper_mark_eV": -0.5}, "Os 5d": {"electrons_per_atom": 6.1, "centre_eV": -3.32, "lower_mark_eV": -5.8, "upper_mark_eV": -0.3}, "Cl 3p": {"electrons_per_atom": 5.4, "centre_eV": -3.22, "lower_mark_eV": -5.5, "upper_mark_eV": -1.3}}, "shares_within_0.3_eV_of_the_valence_band_top_percent": {"Fe 3d": 44, "Os 5d": 29, "Cl 3p": 25, "the rest": 2}, "shares_within_0.3_eV_of_the_conduction_band_bottom_percent": {"Os 5d": 68, "Cl 3p": 27, "Fe 3d": 2, "the rest": 3}, "shares_of_the_highest_filled_state_percent": {"Os 5d": 60, "Cl 3p": 33, "Fe 3d": 3, "the rest": 4}, "shares_of_the_lowest_empty_state_percent": {"Os 5d": 68, "Cl 3p": 26, "Fe 3d": 2, "the rest": 4}}, "structure": {"cell": {"a": 6.166, "b": 6.698, "c": 6.841, "alpha": 116.53, "beta": 91.05, "gamma": 90.45}, "sites": [["Fe", "2i", 0.4846, 0.7271, 0.725], ["Os", "1a", 0, 0, 0], ["Cl", "2i", 0.1579, 0.1169, 0.3415], ["Cl", "2i", 0.1633, 0.6506, 0.8833], ["Cl", "2i", 0.3165, 0.1176, 0.8881], ["Cl", "2i", 0.3617, 0.6336, 0.3699]], "relaxed_in": "r²SCAN+U+rVV10 (U = 2.5 eV on Fe)", "starting_structure": "a calculated one from the Alexandria database"}, "ground_state": {"method": "r²SCAN+U+rVV10", "program": "our DFT code", "energy_above_hull_meV_per_atom": 25, "magnetic_order": "antiferromagnetic"}, "notes_on_the_results": {"notes": ["The remaining notes are on the crystal's structure and ground state.", "The crystal's relaxation began in space group C2/m with 11 atoms in the primitive cell, and didn't keep that symmetry.", "The electrons with a U may settle in several states, and this is the lowest that a search found in this cell.", "The crystal has moments on Os, which has no U, and in our tests on such compounds the gap in r²SCAN+U+rVV10 was typically a third of HSE06's.", "The ground state leaves out spin–orbit coupling, which is strong on Os, and can change or remove the moments, and with them the order and any gap.", "A further run with spin–orbit coupling ended with markedly other moments than the ground state's, which may or may not be the coupling's doing."]}, "run_times": {"this_property": ["Our DFT code, r²SCAN+U+rVV10 single point with density of states (22 atoms, 75 k-points, 405-point k-mesh for the density of states, spin-polarised): 24 min on 16 vCPUs (Intel Xeon)."]}}